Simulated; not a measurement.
{"material": "amorphous Ta₀.₈Nd₀.₂O₂.₃ on GaN", "family": "amorphous insulators on GaN and silicon carbide", "design": {"channel": "GaN", "host": "Ta", "guest": "Nd", "share": 0.2, "nitrogen": 0}, "what": "one cell of amorphous Ta₀.₈Nd₀.₂O₂.₃", "formula": "Nd6Ta24O69", "method": "Quenched from the melt with the learned potential PET-MAD, which also gave the vibrations, and relaxed with its cell in r²SCAN (our DFT code). The gap with vibrations is from one snapshot, so its difference from the gap at rest is noisy. A gap is at Γ. It passes over one filled level for every 20 anions, and up to as many empty ones that are spread over fewer than ten atoms. The optical permittivity is from r²SCAN in VASP.", "check_against_measurements": {"summary": "Barriers for holes were compared with 18 photoemission values from three groups, mostly of simple oxides on GaN. A change of insulator within one group's values was 0.63 eV off, against 1.03 eV for predicting no change, but among the metal oxides alone it was hardly better than predicting no change. Barriers for electrons failed the same check (1.6 eV off, no better than no change), and oxynitrides, the interface's own dipole and the other properties are unchecked.", "properties": {"barrier for holes": {"bar": "missed, with an error in a change of 0.63 eV, where 0.5 was allowed and predicting no change gives 1.03", "least_change_taken_as_resolved": "0.65 eV"}}, "failed": {"barrier for electrons": "an error in a change of 1.63 eV, against a bar of 0.50 and 1.60 for predicting no change"}}, "known_limit": "Against 12 measured cases on GaN and SiC, ten of this method's conduction edges were within about 0.8 eV, as often high as low. MgO's was about 3 eV too low, and that of an oxide of Al and Ti 1.5 eV too high. So a change in the barrier for electrons between insulators was no better than predicting none. Where our DFT code holds a lanthanide's 4f shell in the core, it uses pslibrary's PAW files with an added f projector. That projector was set by agreement with VASP, so a repeat in VASP isn't wholly independent.", "caveats": ["The learned potential treated Nd as La. DFT has Nd with its 4f shell in the core, so the edges leave out any 4f levels.", "By our own rule, a cell is partly crystallised if its cations' strongest Bragg peak is over half a perfect crystal's. Glassy ones have 0.15 to 0.4 of it, and some lie between.", "The hybrid's gaps of these glasses can miss those of real films by about 2 eV either way. Silica's is 9.9 eV against a measured 8.9 (Afanas'ev and Stesmans, 2000), and MgO's barriers on GaN are 2.3 eV for holes and 0.1 for electrons, against a measured 1.2 and 2.8 (Supardan and colleagues, 2019)."], "quench_ps": 14.1, "partly_crystallised": false, "density_g_cm3": 7.412, "optical_permittivity_zz": 4.19, "gap_ev": {"r2scan": 4.062, "hse06": 5.154, "dielectric_dependent_pbe0": 5.816, "dielectric_dependent_pbe0_with_vibrations": 5.171}, "cations": {"Nd": {"anions_around": 7.667, "median_bond_angstrom": 2.452}, "Ta": {"anions_around": 5.792, "median_bond_angstrom": 1.971}}, "largest_force_left_ev_angstrom": 0.056, "structure_from_learned_potential": {"lattice_angstrom": [[11.448, 0.0, 0.0], [0.0, 11.448, 0.0], [0.0, 0.0, 11.448]], "sites_fractional": [["Nd", 0.8909, 0.5731, 0.8832], ["Ta", 0.7172, 0.795, 0.3923], ["Nd", 0.3521, 0.8963, 0.6979], ["Ta", 0.0617, 0.0655, 0.6584], ["Ta", 0.5053, 0.2908, 0.263], ["O", 0.5625, 0.8393, 0.7537], ["O", 0.3815, 0.2867, 0.1597], ["Ta", 0.7905, 0.3822, 0.1538], ["O", 0.9448, 0.4106, 0.1986], ["O", 0.7726, 0.7266, 0.2428], ["O", 0.529, 0.6132, 0.7895], ["O", 0.978, 0.4541, 0.441], ["O", 0.082, 0.1998, 0.0306], ["Ta", 0.6485, 0.5167, 0.4205], ["O", 0.1625, 0.2739, 0.2677], ["O", 0.328, 0.5628, 0.7138], ["O", 0.6747, 0.9398, 0.3384], ["O", 0.8192, 0.4348, 0.7313], ["O", 0.5846, 0.1436, 0.2557], ["O", 0.72, 0.4058, 0.5253], ["O", 0.1882, 0.4877, 0.5666], ["O", 0.4302, 0.4431, 0.8683], ["Nd", 0.9651, 0.6058, 0.2787], ["O", 0.0451, 0.8336, 0.2553], ["Ta", 0.6354, 0.7061, 0.6867], ["O", 0.6642, 0.977, 0.9241], ["Ta", 0.2117, 0.6447, 0.516], ["Ta", 0.7387, 0.088, 0.2685], ["O", 0.7525, 0.4903, 0.2974], ["O", 0.6386, 0.1876, 0.5808], ["O", 0.1877, 0.5741, 0.2241], ["O", 0.5675, 0.5975, 0.1431], ["O", 0.3381, 0.6, 0.0479], ["O", 0.4491, 0.1741, 0.7463], ["O", 0.8901, 0.2935, 0.5819], ["Ta", 0.1748, 0.545, 0.0672], ["Ta", 0.0021, 0.9382, 0.3784], ["O", 0.4034, 0.7674, 0.8949], ["O", 0.8776, 0.8271, 0.4314], ["O", 0.5847, 0.1825, 0.9653], ["Ta", 0.8834, 0.4786, 0.5705], ["O", 0.7791, 0.5353, 0.0619], ["O", 0.5691, 0.8232, 0.0989], ["O", 0.9311, 0.9734, 0.6736], ["Ta", 0.4746, 0.1866, 0.5663], ["Ta", 0.1233, 0.2747, 0.8879], ["Ta", 0.4885, 0.457, 0.7056], ["O", 0.2878, 0.2109, 0.9379], ["Ta", 0.4381, 0.1498, 0.8999], ["O", 0.1922, 0.9962, 0.7267], ["O", 0.7976, 0.2453, 0.2742], ["Ta", 0.2207, 0.2308, 0.1302], ["O", 0.8081, 0.6094, 0.4955], ["O", 0.7875, 0.6847, 0.73], ["O", 0.0837, 0.9226, 0.515], ["O", 0.6616, 0.7203, 0.9309], ["O", 0.3444, 0.6744, 0.433], ["Ta", 0.7519, 0.1235, 0.9536], ["Ta", 0.173, 0.9339, 0.1761], ["O", 0.421, 0.3483, 0.6034], ["O", 0.5731, 0.5681, 0.5903], ["O", 0.0788, 0.1547, 0.5264], ["O", 0.2221, 0.3436, 0.7588], ["O", 0.1999, 0.5857, 0.8793], ["O", 0.1055, 0.0395, 0.2922], ["Nd", 0.9915, 0.2587, 0.3778], ["O", 0.199, 0.7462, 0.6413], ["Ta", 0.5568, 0.8553, 0.936], ["O", 0.8891, 0.0205, 0.9276], ["O", 0.8521, 0.7806, 0.0373], ["O", 0.7719, 0.0521, 0.1193], ["O", 0.4467, 0.2228, 0.4095], ["O", 0.0448, 0.1779, 0.7856], ["O", 0.0987, 0.8969, 0.0315], ["O", 0.2619, 0.0686, 0.1316], ["O", 0.6135, 0.3635, 0.7422], ["O", 0.4166, 0.0363, 0.5679], ["O", 0.6622, 0.7987, 0.5512], ["Ta", 0.6892, 0.6846, 0.0971], ["Nd", 0.9665, 0.7782, 0.6267], ["Nd", 0.4049, 0.6716, 0.2414], ["O", 0.6205, 0.3539, 0.1664], ["O", 0.004, 0.5565, 0.6765], ["O", 0.5197, 0.4369, 0.3568], ["O", 0.984, 0.7722, 0.8359], ["O", 0.8038, 0.2689, 0.0276], ["O", 0.1925, 0.3852, 0.0395], ["O", 0.5963, 0.6735, 0.3751], ["Ta", 0.3755, 0.6034, 0.882], ["Ta", 0.9523, 0.8725, 0.9572], ["O", 0.7753, 0.1827, 0.7984], ["Ta", 0.7497, 0.2857, 0.6727], ["O", 0.8813, 0.0553, 0.3648], ["Ta", 0.164, 0.4913, 0.7332], ["O", 0.0256, 0.6037, 0.051], ["O", 0.0737, 0.6799, 0.4429], ["O", 0.0433, 0.4184, 0.8588], ["O", 0.2921, 0.8378, 0.2112], ["O", 0.4299, 0.9877, 0.9044]]}, "structure_after_r2scan": {"lattice_angstrom": [[11.758, 0.062, -0.173], [0.062, 11.142, -0.084], [-0.173, -0.084, 10.797]], "sites_fractional": [["Nd", 0.8986, 0.5601, 0.8931], ["Ta", 0.7298, 0.8115, 0.4288], ["Nd", 0.3358, 0.8648, 0.6189], ["Ta", 0.0782, 0.0425, 0.6649], ["Ta", 0.4925, 0.2975, 0.2501], ["O", 0.4994, 0.8298, 0.7483], ["O", 0.3825, 0.2543, 0.1298], ["Ta", 0.7701, 0.3943, 0.138], ["O", 0.9243, 0.4127, 0.1912], ["O", 0.7658, 0.7558, 0.2514], ["O", 0.5457, 0.5859, 0.8422], ["O", 0.9743, 0.4613, 0.4301], ["O", 0.0783, 0.2011, 0.0178], ["Ta", 0.6387, 0.5354, 0.4219], ["O", 0.1553, 0.2318, 0.2702], ["O", 0.3501, 0.5643, 0.7477], ["O", 0.6857, 0.9624, 0.3773], ["O", 0.8417, 0.4084, 0.733], ["O", 0.5827, 0.1597, 0.2702], ["O", 0.7111, 0.4272, 0.5321], ["O", 0.2037, 0.4791, 0.5581], ["O", 0.437, 0.3878, 0.8766], ["Nd", 0.9266, 0.6145, 0.2711], ["O", 0.0156, 0.8517, 0.2394], ["Ta", 0.6346, 0.7039, 0.7298], ["O", 0.6491, 0.9933, 0.8756], ["Ta", 0.2037, 0.6151, 0.4585], ["Ta", 0.736, 0.0968, 0.2726], ["O", 0.7378, 0.5056, 0.2961], ["O", 0.6306, 0.1888, 0.551], ["O", 0.2314, 0.5526, 0.288], ["O", 0.5755, 0.6372, 0.126], ["O", 0.3717, 0.5434, 0.0934], ["O", 0.447, 0.172, 0.7332], ["O", 0.8728, 0.2915, 0.5415], ["Ta", 0.1949, 0.5489, 0.1034], ["Ta", 0.0178, 0.9528, 0.392], ["O", 0.4145, 0.7567, 0.9576], ["O", 0.8868, 0.8576, 0.4565], ["O", 0.5865, 0.1991, 0.9587], ["Ta", 0.8808, 0.4775, 0.5657], ["O", 0.7751, 0.5542, 0.0606], ["O", 0.5895, 0.8693, 0.0892], ["O", 0.9786, 0.94, 0.7489], ["Ta", 0.4712, 0.1806, 0.5509], ["Ta", 0.1263, 0.2887, 0.8743], ["Ta", 0.492, 0.4514, 0.7153], ["O", 0.2715, 0.2123, 0.929], ["Ta", 0.437, 0.2086, 0.8977], ["O", 0.2251, 0.012, 0.7099], ["O", 0.7856, 0.258, 0.2718], ["Ta", 0.2154, 0.2019, 0.1212], ["O", 0.8169, 0.6293, 0.4884], ["O", 0.7814, 0.6422, 0.7343], ["O", 0.094, 0.8971, 0.5457], ["O", 0.6602, 0.7597, 0.9014], ["O", 0.3308, 0.7193, 0.4519], ["Ta", 0.7411, 0.1234, 0.9377], ["Ta", 0.164, 0.8924, 0.1722], ["O", 0.4273, 0.3543, 0.596], ["O", 0.5632, 0.5826, 0.6114], ["O", 0.0395, 0.1054, 0.5023], ["O", 0.2273, 0.3652, 0.7567], ["O", 0.2278, 0.5918, 0.9228], ["O", 0.1699, 0.9699, 0.3341], ["Nd", 0.9775, 0.2682, 0.352], ["O", 0.1836, 0.6882, 0.6431], ["Ta", 0.5256, 0.8971, 0.9222], ["O", 0.8759, 0.023, 0.9441], ["O", 0.8552, 0.7778, 0.0199], ["O", 0.7367, 0.0573, 0.1119], ["O", 0.419, 0.2433, 0.3952], ["O", 0.0528, 0.1921, 0.7551], ["O", 0.0873, 0.8967, 0.0116], ["O", 0.2426, 0.0341, 0.1241], ["O", 0.6252, 0.3602, 0.7421], ["O", 0.4215, 0.0256, 0.5307], ["O", 0.6823, 0.8102, 0.596], ["Ta", 0.6929, 0.7329, 0.086], ["Nd", 0.98, 0.7511, 0.6249], ["Nd", 0.4255, 0.6708, 0.2566], ["O", 0.6068, 0.3661, 0.155], ["O", 0.0063, 0.545, 0.6639], ["O", 0.5081, 0.4665, 0.3466], ["O", 0.9928, 0.7282, 0.837], ["O", 0.7929, 0.2844, 0.0051], ["O", 0.1878, 0.3883, 0.0719], ["O", 0.596, 0.7013, 0.3917], ["Ta", 0.4009, 0.5953, 0.9281], ["Ta", 0.9516, 0.8724, 0.9268], ["O", 0.7806, 0.1623, 0.7701], ["Ta", 0.7475, 0.2809, 0.6566], ["O", 0.9002, 0.0612, 0.321], ["Ta", 0.1768, 0.5252, 0.7341], ["O", 0.0469, 0.6049, 0.0983], ["O", 0.0637, 0.6836, 0.4226], ["O", 0.0626, 0.4466, 0.8629], ["O", 0.2548, 0.7567, 0.1675], ["O", 0.4297, 0.0287, 0.9365]]}, "run_times": ["r²SCAN and HSE06 on the channel's crystal in our DFT code (4 atoms): 11 s on 16 vCPUs (Intel Xeon).", "melt, quench and vibrations of the glass with PET-MAD, 6 runs (99 atoms): 1,035 to 1,217 s each on 4 vCPUs (Intel Xeon).", "r²SCAN relaxation of the glass in our DFT code, 6 runs (99 atoms): 221 to 870 s each on 16 vCPUs (AMD EPYC, Intel Xeon).", "levels of the glass in our DFT code, once with HSE06 and twice with dielectric-dependent PBE0, 6 runs (99 atoms): 238 to 509 s each on 16 vCPUs (AMD EPYC, Intel Xeon).", "melt and quench of the insulator on the channel with PET-MAD, 10 runs (276 atoms): 773 to 1,729 s each on 16 vCPUs (AMD EPYC, Intel Xeon).", "r²SCAN relaxation of the stack in our DFT code, 10 runs (366 atoms): 447 to 1,585 s each on 16 vCPUs (AMD EPYC, Intel Xeon)."]}